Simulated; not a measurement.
{"formula": "SrNi2(PO4)2", "space_group": "R-3", "property": "magnetic ground state among collinear orders", "method": {"name": "r²SCAN+U (U = 2.4 eV on Ni)", "program": "dft", "known_error": "On oxides and halides with a U in our tests, it told rightly whether a magnet has a net moment or is an antiferromagnet in 158 of 184, missed measured ordered moments by 0.3 μB on average, and gave an order to 10 of 11 that really have none. Its competing phases and elements may have used any of our builds. Put on one zero, their energies agreed within 0.13 meV per atom in nine of ten, but about one magnetic run in fifty ended in another state."}, "notes": ["The moments are spins alone, and a site's is that within a sphere whose radius is about 0.4 of its atom's shortest bond.", "In our tests on oxides of divalent Mn or Ni, the gap in r²SCAN with a U was mostly too narrow, by up to 1.8 eV."], "caution": "Some of these results are doubtful; see the notes after them.", "values": {"magnetic_order": "antiferromagnetic", "kind_of_order_is_decided_in_this_method": true, "net_moment_μB_per_formula_unit": 0.0, "site_moments_μB": {"Ni": [1.72, -1.72]}, "list_of_orders": [{"order": "the ground state's order (spins opposed in all of the Ni–Ni pairs at 2.76 Å and all at 7.51 Å)", "energy_meV_per_magnetic_atom": -5.8}, {"order": "spins opposed in all of the Ni–Ni pairs at 2.76 Å and none at 7.51 Å", "energy_meV_per_magnetic_atom": -5.8}, {"order": "spins opposed in 1/3 of the Ni–Ni pairs at 2.76 Å and none at 7.51 Å", "energy_meV_per_magnetic_atom": -5.5}, {"order": "spins opposed in 1/3 of the Ni–Ni pairs at 2.76 Å and all at 7.51 Å", "energy_meV_per_magnetic_atom": -5.5}, {"order": "parallel spins", "energy_meV_per_magnetic_atom": 0}]}, "structure": {"cell": {"a": 4.778, "c": 22.12}, "sites": [["Sr", "3a", 0, 0, 0], ["Ni", "6c", 0, 0, 0.1698], ["P", "6c", 0, 0, 0.4219], ["O", "6c", 0, 0, 0.3537], ["O", "18f", 0.0127, 0.3146, 0.5551]], "relaxed_in": "r²SCAN+U (U = 2.4 eV on Ni)", "starting_structure": "a calculated one from the Open Quantum Materials Database"}, "ground_state": {"method": "r²SCAN+U", "program": "dft", "energy_above_hull_meV_per_atom": 0}, "notes_on_the_results": {"notes": ["By their coarse meshes of k-points, the list's energies can be several meV off.", "Spins are opposed in all of the Ni–Ni pairs at 2.76 Å. The spins form alternating (101) layers, 1.4 to 2.7 Å apart.", "This is the lowest state found from nine collinear starts. The list's distances and energies, per Ni, are from rougher runs with fewer k-points, on the structure relaxed from parallel spins. With the full k-points, and relaxed only where that promised a gain, this state lies 5.8 meV per Ni below parallel spins. Relaxing this order promised next to no gain, so its structure is the one to which the parallel start relaxed. In rougher runs, whose k-points may differ, another magnetic order lies only 0.3 meV per Ni above the one that is given, and has a gap in r²SCAN+U that is about 0.3 eV narrower. The list leaves out further states, from −0.2 up."]}}